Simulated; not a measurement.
{"subject": "Diffusion of one W adatom on monolayer MoS₂", "series": ["Adatoms on monolayer MoS₂, in which the adatom changes", "W adatoms on free-standing monolayers, in which the monolayer changes"], "substrate": "The cell has Mo₁₆S₃₂ and one adatom, in 12.69 × 12.69 Å at 60°, and is 18.6 Å high. The sheet is free-standing, with no atom held, and its unstrained r²SCAN+rVV10 lattice constant is 3.172 Å. The clean slab was relaxed in each semilocal method, also from one random shake, which found nothing lower by over 0.02 eV.", "method": {"r²SCAN+rVV10": "Plane-wave PAW in the DFT code, with a cutoff of 450 eV (the middle of a smooth one), 2 × 2 k-points centred on Γ, Gaussian smearing of 0.01 eV extrapolated to zero, and a dipole correction. Spin is collinear, with a free moment. Each site and saddle is converged to 0.03 eV/Å on DFT's own forces, and each saddle's DFT curvature along its path is negative or nearly zero, unless a doubt says otherwise. Forces had an SCF tolerance of 1e-6 eV an atom, which is looser than the default. Each energy had the default, and the program's search for lower electronic states.", "rev-vdW-DF2": "Converged in the same way at its own lattice constant (-0.1%), with a cutoff of 420 eV. Its points began at r²SCAN+rVV10's, and it had no search of its own for other sites or paths.", "PBEsol": "Converged in the same way at its own lattice constant (-1.0%), with a cutoff of 420 eV. Its points began at r²SCAN+rVV10's, and it had no search of its own for other sites or paths.", "HSE06+D3(BJ)": "Single points on r²SCAN+rVV10's structures, at 420 eV, with the search for lower electronic states. D3 has its published weights, under which its coefficients can jump along a path, so the barriers are HSE06's without it. Only each route's highest saddle was repeated.", "search": "The learned potential PET-MAD-S v1.6.0 and then PET-OMat-S v1.0.0, corrected to this case's 34 r²SCAN+rVV10 points, proposed the structures. From 6 unlike places it found 3 sites and traced 4 paths between sites. Exchange with the surface's atoms isn't covered. Every energy here is DFT's, but which sites a saddle joins, and the stability of each point in other directions, rest on that corrected potential.", "left_out": "The energies have no zero-point or thermal part, and no spin–orbit coupling. The cell is neutral, and the surface has no defects but those named."}, "known_errors": ["Against 87 measured barriers on flat faces, mostly of metals, r²SCAN+rVV10's median error is 26% (0.08 eV), more often too high than too low, which misses our mark of 20%. Between cases that share an adatom or a substrate and differ by over 0.1 eV, it has the right order in 169 of 186 pairs, with a mean error of 47% of the mean difference. The measurements have errors too, and those of different laboratories sometimes differ severalfold. Only 9 of them aren't on metals (Ge(001), Si(001), TiO2(110), graphene), and there the median error is 31% (0.09 eV), or 26% in PBEsol.", "Against 26 measured adsorption energies of metal atoms, nearly all on metals, r²SCAN+rVV10's median error is 26% (0.53 eV; always guessing the measured median gives 15%), and it binds too strongly in 21. That misses our mark of 10%.", "A harder search from other starts, begun on another potential, was made for 10 random cases of this sort. It changed 1 of 8 barriers by over 0.03 eV (+0.03 eV), and 1 more had a value in only one of the searches. Rearranged structures are only met by chance, and it met one over 0.1 eV below the usual search's lowest in none of those cases. In one its lowest site was 0.4 eV (15%) higher.", "In 5 random cases on sheets, a wider cell changed barriers by a mean of 0.01 eV (2% of their mean size) and at most 0.02 eV, and adsorption energies by a mean of 0.03 eV (1% of their mean size) and at most 0.08 eV. In 1 case the larger cell gave no barrier."], "meanings": "An adsorption energy is from the clean slab and the free atom, and is negative where the atom binds. A barrier for hopping is the highest saddle on the lowest route that was found from the adatom's lowest site to a copy of it, less that site's energy. A structure counts as rearranged, and not as a site, if an atom of the slab has left its place, or if the adatom lies over 2 Å below where it would touch the slab from above (by covalent radii).", "doubts": ["Some of these results are doubtful; see the notes after them."], "energies_eV": {"barrier for hopping, in the easiest direction": {"r²SCAN+rVV10": 0.49, "HSE06": 0.439}, "adsorption energy": {"r²SCAN+rVV10": -1.88, "HSE06+D3(BJ)": -2.098}, "adsorption energy in the rearranged structure": {"r²SCAN+rVV10": -4.421}}, "agreement_between_methods": ["The barrier for hopping spans 0.477 eV among these 4 methods, or 73% of their mean size.", "The adsorption energy spans 0.669 eV among these 4 methods, or 30% of their mean size.", "They agree on the sign of each energy that more than one of them gives."], "routes_in_r²SCAN+rVV10": {"barrier for hopping, in the easiest direction": "Routes of this height span the whole plane. On the corrected potential one of them has 2 moves, of 1.8 and 1.8 Å, and advances by (1.6, 2.8) Å."}, "sites_and_saddles_in_r²SCAN+rVV10": {"lowest site": {"place": "0.2 Å from the site above Mo", "nearest_neighbours_A": "1 S at 2.21, 2 S at 2.32, 1 Mo at 2.75", "height_over_the_clean_slab's_outermost_atom_A": 1.15, "most_displaced_atom_of_the_slab": "S, by 0.60 Å", "adatom's_Bader_charge_e": 0.98, "adatom's_Hirshfeld_moment_muB": 2.41, "cell's_moment_muB": 4.0, "highest_filled_and_lowest_empty_level_at_the_sampled_k_points_from_the_vacuum_eV": {"r²SCAN+rVV10": [-4.76, -4.11], "HSE06+D3(BJ)": [-4.96, -3.77]}, "atoms_around_the_adatom_A": "W 0.00 0.00 0.00; S 0.00 -2.08 -0.75; S -1.64 1.19 -1.12; S 1.64 1.19 -1.12; Mo 0.00 0.29 -2.74; S -3.19 -1.63 -1.13; S 3.19 -1.63 -1.13; Mo -1.59 -2.57 -2.64; Mo 1.59 -2.57 -2.64; S 0.00 3.88 -1.19; Mo -3.18 0.19 -2.71; Mo 3.19 0.19 -2.71"}, "saddle of the hop": {"energy_over_the_lowest_site_eV": 0.49, "place": "0.7 Å from a hexagon's centre", "nearest_neighbours_A": "2 S at 2.43", "height_over_the_clean_slab's_outermost_atom_A": 1.84, "most_displaced_atom_of_the_slab": "S, by 0.07 Å", "adatom's_Bader_charge_e": 0.59, "adatom's_Hirshfeld_moment_muB": 4.43, "cell's_moment_muB": 6.0, "highest_filled_and_lowest_empty_level_at_the_sampled_k_points_from_the_vacuum_eV": {"r²SCAN+rVV10": [-4.7, -4.01], "HSE06+D3(BJ)": [-4.76, -3.77]}, "adatom's_rough_share_of_the_motion_along_the_path": 0.97, "atoms_around_the_adatom_A": "W 0.00 0.00 0.00; S -0.98 -1.32 -1.79; S 0.65 1.51 -1.79; S 2.20 -1.27 -1.83; S -2.57 1.48 -1.82; Mo -0.97 0.56 -3.37; Mo 0.61 -2.19 -3.39; Mo 2.20 0.57 -3.39"}, "other site 1": {"energy_over_the_lowest_site_eV": 0.317, "place": "a hexagon's centre", "nearest_neighbours_A": "3 S at 2.41", "height_over_the_clean_slab's_outermost_atom_A": 1.57, "most_displaced_atom_of_the_slab": "S, by 0.10 Å", "adatom's_Bader_charge_e": 0.74, "adatom's_Hirshfeld_moment_muB": 3.9, "cell's_moment_muB": 6.0, "highest_filled_and_lowest_empty_level_at_the_sampled_k_points_from_the_vacuum_eV": {"r²SCAN+rVV10": [-4.95, -4.06]}, "atoms_around_the_adatom_A": "W 0.00 0.00 0.00; S 1.64 -0.95 -1.49; S 0.00 1.89 -1.48; S -1.64 -0.95 -1.49; Mo 1.59 0.92 -3.07; Mo 0.00 -1.83 -3.07; Mo -1.59 0.92 -3.07; S 0.00 -3.69 -1.55; S 3.19 1.85 -1.55; S -3.20 1.85 -1.55"}, "rearranged structure": {"energy_over_the_lowest_site_eV": -2.54, "nearest_neighbours_A": "1 S at 2.13, 2 S at 2.46, 2 Mo at 2.60", "height_over_the_clean_slab's_outermost_atom_A": 0.25, "most_displaced_atom_of_the_slab": "S, by 2.10 Å, with its neighbours 1 W at 2.13 Å", "adatom's_Bader_charge_e": 1.05, "adatom's_Hirshfeld_moment_muB": 0.0, "highest_filled_and_lowest_empty_level_at_the_sampled_k_points_from_the_vacuum_eV": {"r²SCAN+rVV10": [-5.89, -4.75]}, "atoms_around_the_adatom_A": "W 0.00 0.00 0.00; S 0.97 -0.56 1.82; S -2.42 -0.37 -0.22; S -0.89 2.28 -0.22; Mo 0.68 1.54 -1.98; Mo -0.99 -1.36 -1.98; Mo 2.14 -1.23 -1.80; S -0.93 -3.13 -0.35; S 2.25 2.37 -0.35; Mo -2.50 1.44 -1.84; S 0.63 -0.36 -3.45; S 2.19 -3.07 -0.26; S 3.76 -0.36 -0.26"}}, "clean_surface": {"band_edges_on_a_Γ_centred_3x3_mesh_from_the_vacuum_eV": {"r²SCAN+rVV10": [-6.16, -4.39], "HSE06+D3(BJ)": [-6.38, -4.23]}, "the_same_at_the_k_points_of_the_adatom's_runs,_which_can_miss_the_edges": {"r²SCAN+rVV10": [-6.16, -4.21], "HSE06+D3(BJ)": [-6.42, -4.01]}}, "free_atom": {"moment_muB": {"r²SCAN+rVV10": 6.0, "rev-vdW-DF2": 6.0, "PBEsol": 6.0, "HSE06+D3(BJ)": 6.0}, "note": "Each is that method's lowest state, while the real atom has 4 unpaired electrons (by ASE's table)."}, "notes_on_the_results": {"doubts": ["The search met a structure in which the atom has gone beneath the surface, or displaced or reacted with its atoms, and which is 2.54 eV lower in r²SCAN+rVV10. So any barriers are those of a metastable adatom, and the barrier to that structure, which wasn't calculated, may be lower.", "In r²SCAN+rVV10 a path between sites that is lower than the hop leads down into a rearranged structure, on the corrected potential. It wasn't counted as a hop, so the atom may well sink or react before it hops, and no rates are given.", "In r²SCAN+rVV10, rev-vdW-DF2, PBEsol and HSE06+D3(BJ) the spin differs between a site and its saddle. The barrier assumes that it changes freely, and a crossing of the two states elsewhere on the path could lie higher."]}, "run_times": ["r²SCAN+rVV10 scan of a sheet's lattice constant in the DFT code (3 atoms): 13 s on 8 vCPUs (AMD EPYC).", "r²SCAN+rVV10 relaxation of a clean slab (48 atoms): 111 s on 16 vCPUs (AMD EPYC).", "search for sites and paths on the learned potential PET-MAD-S v1.6.0 (49 atoms): 155 s on 8 vCPUs (AMD EPYC).", "r²SCAN+rVV10 single points that steer the search in the DFT code, 6 runs (49 atoms): 54 to 313 s each on 16 vCPUs (AMD EPYC, AMD EPYC 9755, AMD EPYC 9R45, Intel Xeon).", "search for sites and paths on the learned potential PET-OMat-S v1.0.0, corrected to the DFT points so far, 5 runs (49 atoms): 77 to 271 s each on 8 vCPUs (AMD EPYC, Intel Xeon).", "r²SCAN+rVV10 points that settle a minimum, and its search for lower states, in the DFT code, 3 runs (49 atoms): 321 to 517 s each on 16 vCPUs (Intel Xeon).", "r²SCAN+rVV10 points that settle a saddle, and its search for lower states, in the DFT code, 2 runs (49 atoms): 246 to 260 s each on 16 vCPUs (AMD EPYC 9R45).", "r²SCAN+rVV10 single point of a clean slab, with the search for lower states, in the DFT code (48 atoms): 105 s on 16 vCPUs (AMD EPYC).", "r²SCAN+rVV10 states of a free atom in the DFT code (1 atoms): 31 s on 8 vCPUs (AMD EPYC).", "r²SCAN+rVV10 single point of a clean slab, for its band edges, in the DFT code (48 atoms): 6 s on one H200.", "r²SCAN+rVV10 single points for the adatom's vibrations in the DFT code, 2 runs (49 atoms): 185 to 224 s each on 16 vCPUs (Intel Xeon 6975P-C).", "rev-vdW-DF2 scan of a sheet's lattice constant in the DFT code (3 atoms): 16 s on 8 vCPUs (AMD EPYC).", "rev-vdW-DF2 relaxation of a clean slab, 2 runs (48 atoms): 12 to 43 s each on 16 vCPUs (AMD EPYC).", "rev-vdW-DF2 single point of a clean slab, with the search for lower states, in the DFT code (48 atoms): 37 s on 16 vCPUs (AMD EPYC).", "rev-vdW-DF2 states of a free atom in the DFT code (1 atoms): 30 s on 8 vCPUs (AMD EPYC).", "rev-vdW-DF2 points that settle a minimum, and its search for lower states, in the DFT code (49 atoms): 329 s on 16 vCPUs (Intel Xeon).", "rev-vdW-DF2 points that settle a saddle, and its search for lower states, in the DFT code (49 atoms): 272 s on 16 vCPUs (Intel Xeon).", "PBEsol scan of a sheet's lattice constant in the DFT code (3 atoms): 12 s on 8 vCPUs (AMD EPYC).", "PBEsol relaxation of a clean slab, 2 runs (48 atoms): 7 to 41 s each on 16 vCPUs (AMD EPYC).", "PBEsol single point of a clean slab, with the search for lower states, in the DFT code (48 atoms): 29 s on 16 vCPUs (AMD EPYC).", "PBEsol states of a free atom in the DFT code (1 atoms): 13 s on 8 vCPUs (AMD EPYC).", "PBEsol points that settle a minimum, and its search for lower states, in the DFT code (49 atoms): 181 s on 16 vCPUs (AMD EPYC).", "PBEsol points that settle a saddle, and its search for lower states, in the DFT code (49 atoms): 275 s on 16 vCPUs (Intel Xeon Platinum 8488C).", "HSE06+D3(BJ) single point of a clean slab, with the search for lower states, in the DFT code (48 atoms): 26 s on one H100.", "HSE06+D3(BJ) states of a free atom in the DFT code (1 atoms): 27 s on 8 vCPUs (AMD EPYC).", "HSE06+D3(BJ) single point of a clean slab, for its band edges, in the DFT code (48 atoms): 9 s on one H100.", "HSE06+D3(BJ) single points, with the search for lower states, in the DFT code (49 atoms): 2,171 s on 32 vCPUs (AMD EPYC 9755)."]}